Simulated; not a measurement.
{"material": "amorphous Hf₀.₉Mg₀.₁O₁.₆₃N₀.₁₈ on 4H-SiC", "family": "amorphous insulators on GaN and silicon carbide", "design": {"channel": "4H-SiC", "host": "Hf", "guest": "Mg", "share": 0.1, "nitrogen": 0.1}, "what": "one cell of amorphous Hf₀.₉Mg₀.₁O₁.₆₃N₀.₁₈", "formula": "Hf33Mg4N6O61", "method": "Quenched from the melt with the learned potential PET-MAD, which also gave the vibrations, and relaxed with its cell in r²SCAN (our DFT code). The gap with vibrations is from one snapshot, so its difference from the gap at rest is noisy. A gap is at Γ. It passes over one filled level for every 20 anions, and up to as many empty ones that are spread over fewer than ten atoms. The optical permittivity is from r²SCAN in VASP.", "check_against_measurements": {"summary": "Barriers for holes were compared with 18 photoemission values from three groups, mostly of simple oxides on GaN. A change of insulator within one group's values was 0.63 eV off, against 1.03 eV for predicting no change, but among the metal oxides alone it was hardly better than predicting no change. Barriers for electrons failed the same check (1.6 eV off, no better than no change), and oxynitrides, the interface's own dipole and the other properties are unchecked.", "properties": {"barrier for holes": {"bar": "missed, with an error in a change of 0.63 eV, where 0.5 was allowed and predicting no change gives 1.03", "least_change_taken_as_resolved": "0.65 eV"}}, "failed": {"barrier for electrons": "an error in a change of 1.63 eV, against a bar of 0.50 and 1.60 for predicting no change"}}, "known_limit": "Against 12 measured cases on GaN and SiC, ten of this method's conduction edges were within about 0.8 eV, as often high as low. MgO's was about 3 eV too low, and that of an oxide of Al and Ti 1.5 eV too high. So a change in the barrier for electrons between insulators was no better than predicting none.", "caveats": ["By our own rule, a cell is partly crystallised if its cations' strongest Bragg peak is over half a perfect crystal's. Glassy ones have 0.15 to 0.4 of it, and some lie between.", "The hybrid's gaps of these glasses can miss those of real films by about 2 eV either way. Silica's is 9.9 eV against a measured 8.9 (Afanas'ev and Stesmans, 2000), and MgO's barriers on GaN are 2.3 eV for holes and 0.1 for electrons, against a measured 1.2 and 2.8 (Supardan and colleagues, 2019)."], "quench_ps": 13.8, "partly_crystallised": false, "density_g_cm3": 8.569, "optical_permittivity_zz": 4.28, "gap_ev": {"r2scan": 3.952, "hse06": 4.853, "dielectric_dependent_pbe0": 5.464, "dielectric_dependent_pbe0_with_vibrations": 5.426}, "cations": {"Hf": {"anions_around": 6.242, "median_bond_angstrom": 2.113}, "Mg": {"anions_around": 4.75, "median_bond_angstrom": 2.003}}, "largest_force_left_ev_angstrom": 0.046, "structure_from_learned_potential": {"lattice_angstrom": [[11.069, 0.0, 0.0], [0.0, 11.069, 0.0], [0.0, 0.0, 11.069]], "sites_fractional": [["O", 0.002, 0.9323, 0.2957], ["O", 0.3851, 0.1343, 0.936], ["Hf", 0.8446, 0.7335, 0.969], ["O", 0.1409, 0.3486, 0.9057], ["Hf", 0.1279, 0.0328, 0.7092], ["Mg", 0.0212, 0.0171, 0.4486], ["O", 0.8879, 0.9488, 0.5362], ["O", 0.4831, 0.9113, 0.7042], ["Mg", 0.3774, 0.5016, 0.1941], ["O", 0.9888, 0.4489, 0.744], ["O", 0.6643, 0.7361, 0.0177], ["O", 0.0992, 0.3871, 0.5537], ["Hf", 0.634, 0.1462, 0.282], ["O", 0.335, 0.3653, 0.0667], ["O", 0.578, 0.4118, 0.5277], ["Hf", 0.5082, 0.9484, 0.5162], ["Hf", 0.9881, 0.4728, 0.9338], ["O", 0.3913, 0.7985, 0.5258], ["Hf", 0.976, 0.4911, 0.2128], ["O", 0.4493, 0.2882, 0.766], ["Hf", 0.7084, 0.587, 0.7458], ["O", 0.0359, 0.9156, 0.8249], ["Hf", 0.6587, 0.6526, 0.209], ["Hf", 0.9085, 0.7907, 0.2537], ["O", 0.9277, 0.1657, 0.358], ["Hf", 0.6501, 0.935, 0.0815], ["O", 0.7277, 0.8373, 0.2202], ["O", 0.5335, 0.5573, 0.1188], ["Mg", 0.0756, 0.7491, 0.7715], ["O", 0.8044, 0.5307, 0.5939], ["O", 0.841, 0.6305, 0.1444], ["Mg", 0.1484, 0.284, 0.0797], ["O", 0.2644, 0.2998, 0.4332], ["Hf", 0.3561, 0.9398, 0.97], ["O", 0.3135, 0.6627, 0.1392], ["O", 0.1566, 0.5959, 0.4925], ["Hf", 0.6071, 0.3088, 0.6702], ["Hf", 0.3319, 0.1415, 0.3701], ["O", 0.0391, 0.1626, 0.5824], ["O", 0.3637, 0.779, 0.8912], ["O", 0.5594, 0.6746, 0.8126], ["Hf", 0.7555, 0.4069, 0.433], ["Hf", 0.6684, 0.9277, 0.7868], ["O", 0.3803, 0.516, 0.3757], ["Hf", 0.2061, 0.7729, 0.5124], ["O", 0.5988, 0.1179, 0.6908], ["N", 0.9093, 0.3762, 0.0751], ["Hf", 0.9394, 0.0323, 0.9179], ["O", 0.8063, 0.049, 0.7661], ["O", 0.7867, 0.9242, 0.9552], ["N", 0.272, 0.1342, 0.1762], ["N", 0.0135, 0.1101, 0.0753], ["Hf", 0.4083, 0.1045, 0.7443], ["Hf", 0.0657, 0.2712, 0.4141], ["O", 0.1324, 0.9277, 0.5635], ["O", 0.0364, 0.6646, 0.9218], ["N", 0.6729, 0.541, 0.3472], ["O", 0.6472, 0.0674, 0.4414], ["O", 0.3981, 0.0877, 0.5482], ["Hf", 0.7768, 0.0832, 0.5844], ["O", 0.6806, 0.9144, 0.5982], ["O", 0.4096, 0.5728, 0.6076], ["O", 0.4739, 0.2377, 0.2849], ["Hf", 0.5328, 0.5919, 0.4581], ["Hf", 0.9839, 0.5321, 0.5633], ["N", 0.9364, 0.4423, 0.3961], ["O", 0.6377, 0.6876, 0.5839], ["O", 0.7621, 0.0862, 0.1561], ["O", 0.8581, 0.7201, 0.4103], ["O", 0.231, 0.7334, 0.6948], ["Hf", 0.3718, 0.8141, 0.2473], ["O", 0.517, 0.7249, 0.3195], ["Hf", 0.8949, 0.2158, 0.1807], ["Hf", 0.0986, 0.3011, 0.7184], ["O", 0.0516, 0.6682, 0.2401], ["Hf", 0.2803, 0.4647, 0.5249], ["N", 0.2274, 0.8854, 0.0925], ["Hf", 0.4126, 0.2037, 0.1042], ["O", 0.2494, 0.4205, 0.7088], ["O", 0.5532, 0.9658, 0.9192], ["O", 0.3847, 0.5436, 0.8971], ["Hf", 0.8169, 0.7807, 0.5686], ["O", 0.0738, 0.3226, 0.2374], ["O", 0.0215, 0.1534, 0.8135], ["Hf", 0.1363, 0.7072, 0.0846], ["O", 0.7355, 0.2909, 0.2873], ["O", 0.9815, 0.7085, 0.6262], ["O", 0.2427, 0.1805, 0.7114], ["O", 0.5419, 0.0739, 0.1351], ["O", 0.2771, 0.9794, 0.8042], ["O", 0.1054, 0.5175, 0.0778], ["O", 0.6606, 0.4221, 0.7877], ["Hf", 0.3277, 0.3859, 0.8684], ["O", 0.4325, 0.9739, 0.3432], ["O", 0.8267, 0.5695, 0.8892], ["Hf", 0.1268, 0.0115, 0.186], ["O", 0.156, 0.098, 0.3669], ["O", 0.4778, 0.8425, 0.0952], ["O", 0.7832, 0.7732, 0.7741], ["Hf", 0.483, 0.671, 0.9834], ["O", 0.7646, 0.2652, 0.573], ["O", 0.2236, 0.8233, 0.342], ["Hf", 0.4098, 0.7305, 0.7093], ["O", 0.9717, 0.8252, 0.0733]]}, "structure_after_r2scan": {"lattice_angstrom": [[11.189, -0.05, -0.131], [-0.05, 11.113, 0.004], [-0.131, 0.004, 10.984]], "sites_fractional": [["O", 0.0089, 0.9281, 0.2981], ["O", 0.3945, 0.1263, 0.9382], ["Hf", 0.8494, 0.7301, 0.9734], ["O", 0.1486, 0.3537, 0.903], ["Hf", 0.1275, 0.0347, 0.7104], ["Mg", 0.0145, 0.0222, 0.448], ["O", 0.8785, 0.9586, 0.5384], ["O", 0.477, 0.9143, 0.7079], ["Mg", 0.3836, 0.505, 0.1916], ["O", 0.9941, 0.4488, 0.7416], ["O", 0.67, 0.7337, 0.0193], ["O", 0.0993, 0.3917, 0.5502], ["Hf", 0.632, 0.1463, 0.2807], ["O", 0.3456, 0.3693, 0.0611], ["O", 0.5736, 0.4111, 0.526], ["Hf", 0.4987, 0.9539, 0.5197], ["Hf", 0.9922, 0.4728, 0.9303], ["O", 0.3854, 0.8023, 0.5301], ["Hf", 0.9712, 0.49, 0.2122], ["O", 0.4512, 0.289, 0.7705], ["Hf", 0.7146, 0.5871, 0.7404], ["O", 0.0322, 0.9186, 0.8228], ["Hf", 0.6604, 0.6537, 0.2126], ["Hf", 0.9139, 0.7872, 0.2583], ["O", 0.9294, 0.1645, 0.3522], ["Hf", 0.6547, 0.9354, 0.0844], ["O", 0.7358, 0.835, 0.2238], ["O", 0.5344, 0.5621, 0.117], ["Mg", 0.0755, 0.7511, 0.7756], ["O", 0.8075, 0.5138, 0.5973], ["O", 0.8403, 0.6271, 0.1478], ["Mg", 0.161, 0.3084, 0.0844], ["O", 0.2627, 0.3035, 0.4318], ["Hf", 0.3593, 0.9378, 0.9733], ["O", 0.3144, 0.661, 0.1397], ["O", 0.1548, 0.6003, 0.4939], ["Hf", 0.6032, 0.313, 0.6702], ["Hf", 0.3272, 0.1462, 0.3707], ["O", 0.0518, 0.1654, 0.5773], ["O", 0.365, 0.7781, 0.894], ["O", 0.5718, 0.7031, 0.806], ["Hf", 0.7559, 0.4034, 0.434], ["Hf", 0.6592, 0.8991, 0.7905], ["O", 0.3805, 0.5174, 0.3734], ["Hf", 0.2024, 0.7771, 0.5116], ["O", 0.5855, 0.1237, 0.6765], ["N", 0.9083, 0.3765, 0.0677], ["Hf", 0.9307, 0.0337, 0.9074], ["O", 0.7882, 0.0416, 0.7719], ["O", 0.7911, 0.9154, 0.9604], ["N", 0.2644, 0.1465, 0.171], ["N", 0.0018, 0.1034, 0.0718], ["Hf", 0.406, 0.1066, 0.7467], ["Hf", 0.066, 0.272, 0.4122], ["O", 0.1252, 0.9278, 0.5636], ["O", 0.0427, 0.6629, 0.9264], ["N", 0.6728, 0.5388, 0.3485], ["O", 0.6384, 0.0624, 0.4383], ["O", 0.3846, 0.0884, 0.5488], ["Hf", 0.7579, 0.0812, 0.5923], ["O", 0.6707, 0.9083, 0.6017], ["O", 0.4117, 0.5774, 0.6061], ["O", 0.4731, 0.2344, 0.2856], ["Hf", 0.5352, 0.5903, 0.4582], ["Hf", 0.9829, 0.5342, 0.5609], ["N", 0.9328, 0.4388, 0.3939], ["O", 0.6535, 0.6807, 0.5788], ["O", 0.7554, 0.0879, 0.1535], ["O", 0.8707, 0.7165, 0.4181], ["O", 0.2271, 0.7319, 0.6965], ["Hf", 0.3736, 0.8127, 0.2493], ["O", 0.5218, 0.7256, 0.3238], ["Hf", 0.8952, 0.2147, 0.1742], ["Hf", 0.1025, 0.303, 0.7151], ["O", 0.0502, 0.6603, 0.2442], ["Hf", 0.2787, 0.4707, 0.5209], ["N", 0.2325, 0.8881, 0.0978], ["Hf", 0.4112, 0.203, 0.1049], ["O", 0.2546, 0.4221, 0.7034], ["O", 0.5582, 0.9573, 0.9234], ["O", 0.4025, 0.5504, 0.8782], ["Hf", 0.8207, 0.7876, 0.5708], ["O", 0.07, 0.3228, 0.2352], ["O", 0.0164, 0.1551, 0.8048], ["Hf", 0.1394, 0.7032, 0.0931], ["O", 0.7338, 0.2895, 0.2868], ["O", 0.9778, 0.7068, 0.632], ["O", 0.2427, 0.1835, 0.7222], ["O", 0.5354, 0.0667, 0.1383], ["O", 0.2751, 0.9779, 0.8053], ["O", 0.1089, 0.5114, 0.0828], ["O", 0.6513, 0.4317, 0.7889], ["Hf", 0.3347, 0.3934, 0.863], ["O", 0.4182, 0.9728, 0.3459], ["O", 0.8335, 0.5693, 0.8861], ["Hf", 0.1245, 0.0158, 0.1818], ["O", 0.1552, 0.0981, 0.3628], ["O", 0.4825, 0.8367, 0.0982], ["O", 0.7948, 0.7695, 0.7728], ["Hf", 0.4932, 0.6765, 0.9796], ["O", 0.7575, 0.2621, 0.5765], ["O", 0.2248, 0.8037, 0.3379], ["Hf", 0.4028, 0.731, 0.7117], ["O", 0.978, 0.8171, 0.0794]]}, "run_times": ["r²SCAN and HSE06 on the channel's crystal in our DFT code (8 atoms): 8 s on 16 vCPUs (Intel Xeon).", "melt, quench and vibrations of the glass with PET-MAD, 6 runs (104 atoms): 2,683 to 4,597 s each on 4 vCPUs (AMD EPYC).", "r²SCAN relaxation of the glass in our DFT code, 6 runs (104 atoms): 285 to 1,896 s each on 16 vCPUs (Intel Xeon).", "levels of the glass in our DFT code, once with HSE06 and twice with dielectric-dependent PBE0, 6 runs (104 atoms): 720 to 945 s each on 16 vCPUs (Intel Xeon).", "melt and quench of the insulator on the channel with PET-MAD, 10 runs (275 atoms): 876 to 2,430 s each on 16 vCPUs (AMD EPYC, Intel Xeon).", "r²SCAN relaxation of the stack in our DFT code, 10 runs (371 atoms): 260 to 556 s each on 16 vCPUs (Intel Xeon)."]}